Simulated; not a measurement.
{"formula": "C2N3S3", "space_group": "P2_1/c", "property": "orbital make-up of the electronic states", "method": {"name": "r²SCAN+rVV10, with Löwdin's projections of the states", "program": "our DFT code", "known_error": "In our tests on 61 crystals, our DFT code and VASP agreed within 0.05 eV on a centre and 1 point on a share nine times in ten, but another choice of orbitals often changes a share by 10 to 60% of itself, and typically moves a centre by 0.1 eV, or by 0.3 for an early metal's d and 0.7 for a metal's p."}, "notes": ["Our DFT code projects the states on free atoms' orbitals, made orthogonal by Löwdin's method, and our own script averages over energy, so counts and shares are approximate.", "A shell's centre is the mean energy of the middle 80% of its filled states, over all its element's atoms, and its marks are the means around their 10% and 90% points. Its count includes its share of the bonds, so a formally empty shell has one too.", "Energies are from the valence-band top, and states are counted down to −12 eV. A shell may have gaps between its marks, so its centre is a mean and needn't be a level. Weight in a distant band can pull a mark far out, and the centre too.", "The shares of the highest filled and the lowest empty state are means over any states that are degenerate with them. Those within 0.3 eV can differ, since a flatter band nearby can outweigh that state.", "The rest of the states lies in shells that aren't named, such as most elements' outer s, or in no orbital, as between the atoms.", "The remaining notes are on the crystal's structure and ground state.", "r²SCAN+rVV10 can choose the wrong magnetic order, or give one to a crystal that really has none."], "caution": "Some of these results are doubtful; see the notes after them.", "values": {"filled_shells": {"C 2p": {"electrons_per_atom": 2.3, "centre_eV": -6.75, "lower_mark_eV": -11.1, "upper_mark_eV": -2.8}, "N 2p": {"electrons_per_atom": 3.5, "centre_eV": -4.97, "lower_mark_eV": -9.5, "upper_mark_eV": -2.4}, "S 3p": {"electrons_per_atom": 3.3, "centre_eV": -5.12, "lower_mark_eV": -9.2, "upper_mark_eV": -1.9}}, "shares_within_0.3_eV_of_the_valence_band_top_percent": {"S 3p": 51, "N 2p": 43, "C 2p": 1, "the rest": 4}, "shares_within_0.3_eV_of_the_conduction_band_bottom_percent": {"N 2p": 49, "S 3p": 45, "C 2p": 1, "the rest": 6}, "shares_of_the_highest_filled_state_percent": {"S 3p": 54, "N 2p": 41, "C 2p": 1, "the rest": 4}, "shares_of_the_lowest_empty_state_percent": {"N 2p": 51, "S 3p": 42, "C 2p": 1, "the rest": 6}}, "structure": {"cell": {"a": 9.33, "b": 3.573, "c": 14.919, "beta": 104.67}, "sites": [["C", "4e", 0.1746, 0.2423, 0.0843], ["C", "4e", 0.3205, 0.1224, 0.6274], ["N", "4e", 0.1503, 0.1919, 0.9943], ["N", "4e", 0.187, 0.192, 0.7566], ["N", "4e", 0.4047, 0.0698, 0.5699], ["S", "4e", 0.0652, 0.1793, 0.1608], ["S", "4e", 0.3035, 0.1858, 0.4661], ["S", "4e", 0.3514, 0.062, 0.7459]], "relaxed_in": "r²SCAN+rVV10", "starting_structure": "a measured one from the Crystallography Open Database"}, "ground_state": {"method": "r²SCAN+rVV10", "program": "our DFT code", "energy_above_hull_meV_per_atom": 438, "magnetic_order": "antiferromagnetic"}, "notes_on_the_results": {"notes": ["What a shell has below the lowest energy that is counted, as in the 2s bands of N, O and F, is left out, so its count can be short. That limit may run through a band here, so the marks and centres of C 2p may depend on it.", "The remaining notes are on the crystal's structure and ground state.", "Its volume ends 6% smaller than in the measured structure from which it began. The calculation leaves out thermal and zero-point expansion.", "Where a spin is spread over several atoms, as here, the gap in r²SCAN+rVV10 was typically about half of HSE06's in our tests."]}, "run_times": {"this_property": ["Our DFT code, r²SCAN+rVV10 single point with density of states (64 atoms, 48 k-points, 192-point k-mesh for the density of states, spin-polarised): 11 min on 16 vCPUs (AMD EPYC)."]}}